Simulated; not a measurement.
{"formula": "Rb2Be(SO4)2·2H2O", "space_group": "P2_1/c", "property": "refractive index and optical absorption", "method": {"name": "r²SCAN by independent particles, moved to HSE06's gap, without excitons, local fields, phonons or spin–orbit coupling", "program": "dft", "known_error": "In our tests on 54 crystals with direct gaps over 1.2 eV, it missed the refractive index measured below the gap by 3% on average, while Abbe numbers were about a quarter too high, and absorption near the edge was often only half the measured."}, "notes": ["The onsets share the error of HSE06's gap. In our tests on 19 crystals other than halides to which it gave over 6 eV, HSE06 missed the measured gap, mostly an edge of absorption, by 0.65 eV on average, and was usually too narrow.", "The remaining notes are on the crystal's structure and ground state.", "The gap in r²SCAN is typically 20 to 30% too narrow, by our tests."], "values": {"refractive_index_at_long_wavelengths": 1.5, "electronic_permittivity": 2.26, "refractive_index_at_589_nm": 1.51, "birefringence_at_long_wavelengths": 0.008, "birefringence_at_589_nm": 0.008, "abbe_number": 88, "onset_of_direct_absorption_at_1_per_μm_eV": 8.46, "onset_above_band_gap_eV": 1.46, "onset_of_direct_absorption_at_10_per_μm_eV": 9.36, "direct_absorption_at_589_nm_per_μm": 0, "efficiency_of_an_ideal_solar_cell_0.5_μm_thick_by_direct_absorption_percent": 0.0}, "structure": {"cell": {"a": 11.373, "b": 11.908, "c": 7.413, "beta": 96.95}, "sites": [["Rb", "4e", 0.0923, 0.2378, 0.4854], ["Rb", "4e", 0.3921, 0.1026, 0.8434], ["Be", "4e", 0.2298, 0.5805, 0.9247], ["H", "4e", 0.0867, 0.5182, 0.7083], ["H", "4e", 0.1826, 0.5875, 0.6139], ["H", "4e", 0.2914, 0.7367, 0.4049], ["H", "4e", 0.4039, 0.6796, 0.9653], ["S", "4e", 0.1274, 0.5551, 0.2603], ["S", "4e", 0.3662, 0.1064, 0.3462], ["O", "4e", 0.0099, 0.5904, 0.3059], ["O", "4e", 0.137, 0.0672, 0.7597], ["O", "4e", 0.1382, 0.6019, 0.0739], ["O", "4e", 0.1459, 0.5794, 0.727], ["O", "4e", 0.2223, 0.6045, 0.3916], ["O", "4e", 0.2764, 0.1811, 0.2502], ["O", "4e", 0.3037, 0.0316, 0.472], ["O", "4e", 0.32, 0.6855, 0.9117], ["O", "4e", 0.4225, 0.0361, 0.2203], ["O", "4e", 0.4525, 0.1728, 0.4672]], "relaxed_in": "r²SCAN", "starting_structure": "a calculated one from the Materials Project"}, "ground_state": {"method": "r²SCAN", "program": "dft", "energy_above_hull_meV_per_atom": 0, "magnetic_order": "none"}, "notes_on_the_results": {"notes": ["Every transition is moved up by 1.15 eV, which makes the least direct gap 7.00 eV, as in HSE06. That is also its band gap, to within 0.02 eV.", "The transition across r²SCAN's least direct gap, at Γ, is forbidden or nearly so: its Kane energy 2|p|²/m is under 0.01 eV. The first transition at that point whose mean Kane energy is 1 eV or more lies 1.81 eV higher.", "Direct absorption that is under 1 per μm, but can still matter in a thick piece, begins at the least direct gap of 7.00 eV.", "Some polarisation reaches 1 per μm at 8.31 eV, and at 8.77 eV all of them do, a spread of 0.46 eV. The first polarisation lies along b and the last at 30° from c, 90° apart.", "Up to 14 eV, the mean ε₂, smoothed by 0.1 eV, has a peak of 2.6 at 11.8 eV."]}, "run_times": {"this_property": ["HSE06 single point with band energies (76 atoms, 6 k-points, bands at 6 k-points): 46 s on 32 vCPUs (AMD EPYC).", "r²SCAN single point with independent-particle optics (76 atoms, 20 k-points, 423 bands, k·p interpolation between the k-points): 86 s on 16 vCPUs (AMD EPYC).", "r²SCAN single point with independent-particle optics (76 atoms, 20 k-points, 1 k-point for the optics, 150 empty bands): 40 s on 16 vCPUs (AMD EPYC).", "Together these used 58 vCPU-minutes."]}}